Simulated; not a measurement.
{"title": "A matched pair for the selective deposition of HfO₂: Hf(NEtMe)₄, with EtOH as the inhibitor, on Ru(0001) and on HfO₂", "precursor": "Hf(NEtMe)₄ [tetrakis(ethylmethylamido)hafnium]", "inhibitor": "EtOH [ethanol]", "co-reactant": "H₂O [water]", "series": ["Selective deposition: each precursor, after EtOH [ethanol], on two surfaces. The first is bare Ru(0001), and the second is amorphous HfO₂ with 6.7 OH per nm²", "Selective deposition: Hf(NEtMe)₄ [tetrakis(ethylmethylamido)hafnium], after each inhibitor, on two surfaces. The first is bare Ru(0001), and the second is amorphous HfO₂ with 6.7 OH per nm²"], "method": "Plane-wave PAW DFT, on periodic slabs. Learned potentials quenched any glass and proposed the poses and paths, and r²SCAN+rVV10 refined the lowest, so it gives the structures, bond lengths and charges. The other functionals' energies are single points on those structures, with hybrids only where the slab has a gap. A lower pose or path may exist, and only a few sorts of first reaction were searched. On a layer those were up to three sorts at what is left of the surface, and one attack on the inhibitor.", "known_errors": "Such calculations failed our test of whether they predict a measured selectivity. A kinetic rule, which we fixed beforehand, turned their energies into a call of growth on one surface, on the other, or with no selectivity. It was right for 22 of 50 published cases (44%), where always saying “no selectivity” is right for 25. Of the 25 selective cases it got 6 and had 3 backwards, and it called 9 of the other 25 selective. Where all the functionals agreed it was right for 19 of 38. On 24 further cases it got 11, as does that same guess. This tests the slabs, the energies and that rule together, and says nothing of any one energy's accuracy. The simpler comparisons of rates that are given here weren't tested themselves, and neither they nor the methods' agreement should be read as a forecast of whether or where a film grows. Each surface is one small, ideal patch, which is taken to stay as it is. A rate is that of the most reactive site that was found, however scarce, so a face with few such sites can seem as reactive as one with many. Steps, grain boundaries, dirt, later reactions, the precursor's decomposition in the gas and the growth of nuclei are left out, so a ratio of first steps' rates isn't a film's selectivity. This method's transition states missed our check against measurements: r²SCAN+rVV10 put 18 of 19, mostly of small molecules on silicon and metals, lower against the gas than experiments do, and was off by 0.38 eV on average (76% of their mean size, or 3.7 decades in a rate at 250 °C), and rev-vdW-DF2 by 0.30 eV (59%). A second check judged r²SCAN+rVV10's mean errors by pass marks that we fixed beforehand. Its measurements are mostly of small molecules, and its desorptions mostly of weakly bound ones, near 200 K. The 55 free-energy barriers to desorption from metals were 22% off, mostly too high, which passes, but is no better than guessing one value for all (rev-vdW-DF2 was 30% off, mostly too low, and misses). Without Au and Ag r²SCAN+rVV10's error is 32%, which would miss. The 31 on bare oxides and graphite were 18% off, which passes (rev-vdW-DF2 was 29% off, and misses). The 20 prefactors of desorption were 1.5 decades off, mostly too high, which only just passes, but is no better than guessing one value for all. The 16 free-energy barriers to a first reaction on metals were 26% off, mostly too low, which misses (rev-vdW-DF2 was 26% off, mostly too low, and misses). The 14 free-energy barriers to a layer's decomposition on metals were 51% off, mostly too high, which misses, and is no better than guessing one value for all (rev-vdW-DF2 was 50% off, and misses). The worst was four times too high, in a perfect layer that left its fragments no free site, and 3 more layers gave no value. The 10 chances that a precursor reacts at a collision were 4.2 decades off, too high in 8, which misses, and is no better than guessing one value for all (rev-vdW-DF2 was 4.0 decades off, too high in 8, and misses). About half of those references are our estimates from the dose that saturates a face, whereas the calculation is for its best site. The 12 chances that H₂ or CH₄ reacts at a collision with a metal were 1.6 decades off, too high in 12, which passes (rev-vdW-DF2 was 1.0 decades off, too high in 10, and passes). The 43 full layers' densities were 27% off, which misses. On metals the outcome was right for 42 of 43 molecules that react on heating, and 18 of 27 that leave whole, which misses. Another 5 of its slowest cases hadn't ended. No rate was checked for a precursor of Mo, Ru or Hf, on a native oxide, or for any precursor on a layer.", "definitions": "Energies are electronic ones, in eV, with no zero-point term. A binding energy, a top and a reaction energy count from the surface and the molecule apart, and are negative where they lie lower. A reaction's top is its highest saddle, or what stands in for one, and its products may lie higher still. Its barrier is that top above the whole molecule's bound state, as it's given. No barrier was searched between that state and the gas or a path's start, so the desorption barrier is taken as the binding's size. A reaction's values are those of the site where its path was followed, and its product may lie lower at another. A table of the fastest reaction's rates takes each method's own fastest at each temperature. But on a layer each reaction's way in from the gas was followed too, and gives the top where it's the harder step. A layer's loss counts from the intact layer, with any co-reactant apart. It's that of one of the better-held molecules, so a weaker one may go sooner, and the last ones later. A method that has no value for it is given r²SCAN+rVV10's in the fates. Those and the uptakes are a freshly dosed layer's, before any co-reactant. A star marks what is bound to the surface, and ·H a molecule or ligand that has taken up a hydrogen.", "rates": {"about": "Rates are by transition-state theory, from each named method's energies on r²SCAN+rVV10's structures, with a value for each temperature. The spread is the range of the methods' logarithms. rev-vdW-DF2 and optB88-vdW are close kin, so their agreement shows little. Gases are ideal, with their translation, rigid rotation, symmetry number and spin. Calculated vibrations are r²SCAN+rVV10's harmonic ones, of the whole molecule and of the surface's light atoms that it engages. A small imaginary one counts as real, and any under 50 cm⁻¹ is raised to that. Estimated vibrations come from a rule of ours, which turns a gas's rigid motions into soft vibrations and is fitted to calculated ones, so their prefactors are only typical ones. On 919 calculated states, most of them outside that fit, it misses the free energy's thermal part by 12% on average (about 13-fold in a rate at 280 °C), and by far more with bulky ligands, so it's shifted to match a like calculated state where there is one. For a bulky precursor that is bonded or reacting on an insulator's layer, that shift instead comes from fits of ours to how tightly its structure is held, made on about 4,000 calculated states. With each face left out in turn, they miss those states' thermal part by 5% on average (about threefold in a rate at 250 °C). They're less sure in the most crowded states, and at a top that is no saddle. On a conductor's layer the same fits are used, and are less sure, since they were made on insulators. They're corrected there by half of their mean miss on the clean face, for that precursor or else for others. Every site is taken to cover 0.2 nm², to match the calculated one, to ignore its neighbours and to trap each molecule that strikes it while it's empty. Desorption follows from that by detailed balance. “At once” marks a constant over kT/h, about 10¹³ s⁻¹, where this theory fails and no spread is given. A reaction's rate is how fast an unreacted site is converted for good, if that were its only reaction. A product can fall back until its by-product leaves, or until a further step uses it up, which is assumed to take a second. Only the time that a site spends unreacted is counted, so a rate can exceed that step's. A layer's group that leaves as a molecule counts as lost only once it's in the gas. An H atom that splits off an arriving molecule on a metal is assumed not to return. The rate includes the wait for a molecule, so it can't exceed the collisions, and methods that all reach that limit may still differ on the barrier. Tunnelling, other conformers and a weakly bound molecule's free gliding are left out, so the spread isn't the whole error. These are single steps on an ideal face, and not rates of growth.", "celsius": [150, 250, 350], "pressures_Pa": {"precursor": 10, "inhibitor": 100, "co-reactant": 100}}, "surfaces": {"Ru(0001)": {"is": "bare Ru(0001)", "work_function_eV": {"r²SCAN+rVV10": 5.15}}, "HfO₂": {"is": "amorphous HfO₂ with 6.7 OH per nm²", "note": "This is one patch of 1.2 nm² of one glass, whose sites differ from each other and from other patches'.", "slab's_band_edges_from_the_vacuum_eV": {"r²SCAN+rVV10": {"highest_filled": -5.69, "lowest_empty": -1.4}, "HSE06-D3(BJ)": {"highest_filled": -6.39, "lowest_empty": -1.07}}}}, "precursor_on_the_clean_surfaces": {"Ru(0001)": {"cell": "1.01 nm², 64 atoms before the gas, 3×3 k-points and 510 eV", "doubts": ["Some of these results are doubtful; see the notes after them."], "whole_molecule": {"held_by": "3 bonds between its Hf and the face's Ru and 3 bonds between its N and the face's Ru", "shortest_distances_Å": {"its Hf to the face's Ru": 2.86, "its N to the face's Ru": 2.24}, "its_most_stretched_bond": "Hf–N, by 5%", "bader_charge_of_the_bound_molecule_e": 0.02, "binding_energy_eV": {"r²SCAN+rVV10": -3.86, "rev-vdW-DF2": -3.09, "optB88-vdW": -3.1, "spread": "0.77 eV (20%)"}, "vibrations": "calculated", "desorption": {"log10_prefactor_per_second_at_250_C": 23.8, "log10_rate_constant_per_second": {"r²SCAN+rVV10": [-22.4, -13.5, -7.6], "rev-vdW-DF2": [-13.2, -6.1, -1.3], "optB88-vdW": [-13.3, -6.2, -1.4], "spread": [9.2, 7.4, 6.3]}}}, "fastest_reaction_by_r²SCAN+rVV10_at_250_C": {"equation": "Hf(NEtMe)₄ → C₁₂H₃₁HfN₄* + H*, by C–H scission", "doubts": ["Some of these results are doubtful; see the notes after them."], "sort": "scission of one of its C–H bonds", "lengths_at_its_top_Å": {"C–H, parting": 1.52}, "bader_charge_of_the_gas's_atoms_at_its_end_e": -0.46, "vibrations": "calculated", "log10_prefactor_per_second_at_250_C": 13.1, "notes_on_the_results": {"doubts": ["On its path the molecule comes near its periodic image, so the values include that contact."]}}, "other_reactions": [{"equation": "Hf(NEtMe)₄ → Hf(NEtMe)₃* + NEtMe*", "doubts": ["Some of these results are doubtful; see the notes after them."], "notes_on_the_results": {"doubts": ["At 250 °C its product mostly falls back.", "Its top is a saddle that a separate search of ours found, and wasn't converged again here.", "On its path the molecule comes near its periodic image, so the values include that contact."]}}], "notes_on_the_results": {"doubts": ["The bound molecule comes within 2.4 Å of its periodic image, so its energy includes that contact."]}}, "HfO₂": {"cell": "1.19 nm², 105 atoms before the gas, 1×1 k-points and 540 eV", "doubts": ["Some of these results are doubtful; see the notes after them."], "whole_molecule": {"held_by": "1 bond between its Hf and the face's O, 1 bond between its N and the face's Hf and 1 hydrogen bond between its N and the face's H", "shortest_distances_Å": {"its Hf to the face's O": 2.15, "its N to the face's Hf": 2.41, "its N to the face's H": 1.9}, "its_most_stretched_bond": "Hf–N, by 13%", "bader_charge_of_the_bound_molecule_e": 0.06, "binding_energy_eV": {"r²SCAN+rVV10": -2.19, "rev-vdW-DF2": -1.8, "optB88-vdW": -2.23, "HSE06-D3(BJ)": -2.26, "ωB97M-V": -2.36, "spread": "0.56 eV (26%)"}, "vibrations": "calculated", "desorption": {"log10_prefactor_per_second_at_250_C": 23.3, "log10_rate_constant_per_second": {"r²SCAN+rVV10": [-1.6, 3.2, 6.4], "rev-vdW-DF2": [3.2, 7.0, 9.6], "optB88-vdW": [-2.0, 2.9, 6.1], "HSE06-D3(BJ)": [-2.3, 2.6, 5.9], "ωB97M-V": [-3.5, 1.6]}}}, "fastest_reaction_by_r²SCAN+rVV10_at_250_C": {"equation": "O–H* + Hf(NEtMe)₄ → O–Hf(NEtMe)₃* + HNEtMe", "doubts": ["Some of these results are doubtful; see the notes after them."], "sort": "exchange of its NEtMe with the face's O–H", "lengths_at_its_top_Å": {"O–H, parting": 1.12, "H–N, forming": 1.46, "Hf–O, forming": 2.67}, "reaction_energy_with_the_by_product_in_the_gas_eV": {"r²SCAN+rVV10": -2.32, "rev-vdW-DF2": -1.95, "optB88-vdW": -2.33, "HSE06-D3(BJ)": -2.55, "ωB97M-V": -2.5, "spread": "0.60 eV (26%)"}, "vibrations": "calculated", "log10_prefactor_per_second_at_250_C": 12.3, "notes_on_the_results": {"doubts": ["On its path the molecule comes near its periodic image, so the values include that contact."]}}, "other_reactions": [{"equation": "Hf(NEtMe)₄ → HfC₁₂H₃₂N₄(H)*, with what it took from the face in brackets", "doubts": ["Its top is the highest structure on the lowest way through all that DFT's search calculated, and may be no true saddle."]}, {"equation": "Hf(NEtMe)₄ → Hf(NEtMe)₃* + NEtMe*", "notes_on_the_results": {"doubts": ["At 250 °C its product mostly falls back."]}}], "notes_on_the_results": {"doubts": ["The bound molecule comes within 2.6 Å of its periodic image, so its energy includes that contact.", "The face has rearranged under the bound molecule, in that 1 of its Hf–O bonds parted. The binding includes that, and no barrier to it was searched for."]}}}, "inhibitor_on_the_clean_surfaces": {"Ru(0001)": {"cell": "1.01 nm², 64 atoms before the gas, 3×3 k-points and 540 eV", "whole_molecule": {"held_by": "1 bond between its O and the face's Ru", "shortest_distances_Å": {"its O to the face's Ru": 2.25}, "bader_charge_of_the_bound_molecule_e": 0.02, "binding_energy_eV": {"r²SCAN+rVV10": -1.01, "rev-vdW-DF2": -0.82, "optB88-vdW": -0.85, "spread": "0.19 eV (19%)"}, "vibrations": "calculated", "desorption": {"log10_prefactor_per_second_at_250_C": 16.4, "log10_rate_constant_per_second": {"r²SCAN+rVV10": [5.4, 7.5, 8.9], "rev-vdW-DF2": [7.6, 9.3, 10.5], "optB88-vdW": [7.2, 9.0, 10.2], "spread": [2.2, 1.8, 1.6]}}}, "fastest_reaction_by_r²SCAN+rVV10_at_250_C": {"equation": "EtOH → C₂H₅O* + H*, by C–H scission", "doubts": ["Some of these results are doubtful; see the notes after them."], "sort": "scission of one of its C–H bonds", "lengths_at_its_top_Å": {"C–H, parting": 1.52}, "bader_charge_of_the_gas's_atoms_at_its_end_e": -0.55, "reaction_energy_eV": {"r²SCAN+rVV10": -1.32, "rev-vdW-DF2": -1.01, "optB88-vdW": -0.89, "spread": "0.43 eV (33%)"}, "vibrations": "calculated", "log10_prefactor_per_second_at_250_C": 12.0, "notes_on_the_results": {"doubts": ["By r²SCAN+rVV10 at 250 °C its H could return within a second, so its rate holds only if that H is carried off."]}}, "other_reactions": [{"equation": "EtOH → OEt* + H*, by O–H scission", "r²SCAN+rVV10": {"reaction_energy_eV": -1.74}}]}, "HfO₂": {"cell": "1.19 nm², 105 atoms before the gas, 1×1 k-points and 540 eV", "whole_molecule": {"held_by": "1 bond between its O and the face's Hf and 1 hydrogen bond between its H and the face's O", "shortest_distances_Å": {"its O to the face's Hf": 2.28, "its H to the face's O": 1.73}, "its_most_stretched_bond": "O–H, by 4%", "bader_charge_of_the_bound_molecule_e": 0.01, "binding_energy_eV": {"r²SCAN+rVV10": -1.2, "rev-vdW-DF2": -1.04, "optB88-vdW": -1.2, "HSE06-D3(BJ)": -1.16, "ωB97M-V": -1.21, "spread": "0.17 eV (14%)"}, "vibrations": "calculated", "desorption": {"log10_prefactor_per_second_at_250_C": 17.5, "log10_rate_constant_per_second": {"r²SCAN+rVV10": [4.4, 7.0, 8.6], "rev-vdW-DF2": [6.4, 8.5, 10.0], "optB88-vdW": [4.5, 7.0, 8.7], "HSE06-D3(BJ)": [4.9, 7.3, 9.0], "ωB97M-V": [4.4, 6.9, 8.6], "spread": [2.0, 1.6, 1.4]}}}, "fastest_reaction_by_r²SCAN+rVV10_at_250_C": {"equation": "OH* + EtOH → OEt* + H₂O", "sort": "condensation of its O–H with the face's O–H group", "lengths_at_its_top_Å": {"O–H, parting": 1.18, "H–O, forming": 1.24, "Hf–O, forming": 2.22}, "reaction_energy_with_the_by_product_in_the_gas_eV": {"r²SCAN+rVV10": -0.07, "rev-vdW-DF2": -0.04, "optB88-vdW": -0.09, "HSE06-D3(BJ)": -0.12, "ωB97M-V": -0.05, "spread": "0.08 eV"}, "desorption_barrier_of_the_by_product_eV": {"r²SCAN+rVV10": 0.97, "rev-vdW-DF2": 0.82, "optB88-vdW": 0.91, "HSE06-D3(BJ)": 0.85, "ωB97M-V": 0.98, "spread": "0.16 eV (16%)"}, "vibrations": "calculated", "log10_prefactor_per_second_at_250_C": 13.0}, "other_reactions": [{"equation": "EtOH → OEt* + H*, by O–H scission", "r²SCAN+rVV10": {"reaction_energy_eV": -1.04}, "notes_on_the_results": {"doubts": ["At 250 °C its product mostly falls back."]}}]}}, "inhibitor_layers": {"Ru(0001)": {"form": "a layer of C₂H₅O from EtOH, held by O–Ru bonds (EtOH → C₂H₅O* + ½ H₂)", "molecules_in_the_cell": 9, "molecules_per_nm2": 5.7, "height_Å": 4.6, "bonds_to_the_face": {"O–Ru": {"for_each_molecule": 2.6, "mean_Å": 2.17}}, "share_of_the_face_hidden_from_above": 0.93, "widest_opening_from_above_Å": 1.1, "widest_opening_with_one_missing_Å": 1.6, "energy_of_adding_the_first_eV": {"r²SCAN+rVV10": -1.15, "rev-vdW-DF2": -1.01, "optB88-vdW": -1.08, "spread": "0.14 eV (12%)"}, "loss_by_heat": {"equation": "C₂H₅O* → C₂H₄O + H*", "doubts": ["Some of these results are doubtful; see the notes after them."], "note": "In r²SCAN+rVV10 its top is crossed far faster than this, and the rate is set by the escape of what leaves.", "reaction_energy_with_the_by_product_adsorbed_eV": {"r²SCAN+rVV10": -0.02, "rev-vdW-DF2": -0.02, "optB88-vdW": 0.07, "spread": "0.09 eV"}, "reaction_energy_with_the_by_product_in_the_gas_eV": {"r²SCAN+rVV10": 1.34, "rev-vdW-DF2": 1.13, "optB88-vdW": 1.29, "spread": "0.21 eV (16%)"}, "vibrations": "calculated", "log10_rate_per_molecule_per_second": {"r²SCAN+rVV10": [3.2, 6.1, 8.0], "rev-vdW-DF2": [5.7, 8.0, 9.2], "optB88-vdW": [4.8, 7.2, 8.6], "spread": [2.5, 1.9, 1.2]}, "notes_on_the_results": {"doubts": ["The layer is crowded, in that its weakest molecule gains 0.6 eV less than a lone one in r²SCAN+rVV10. Any one molecule's loss can relieve that, so a fast loss may only thin the layer."]}}, "loss_by_H₂O": {"equation": "C₂H₅O* + H₂O → EtOH + OH*", "doubts": ["Some of these results are doubtful; see the notes after them."], "note": "In r²SCAN+rVV10 its top is crossed far faster than this, and the rate is set by the escape of what leaves.", "reaction_energy_with_the_by_product_adsorbed_eV": {"r²SCAN+rVV10": -0.52, "rev-vdW-DF2": -0.3, "optB88-vdW": -0.34, "spread": "0.22 eV (42%)"}, "reaction_energy_with_the_by_product_in_the_gas_eV": {"r²SCAN+rVV10": 0.42, "rev-vdW-DF2": 0.35, "optB88-vdW": 0.4, "spread": "0.07 eV (17%)"}, "vibrations": "calculated", "log10_rate_per_molecule_per_second": {"r²SCAN+rVV10": [1.8, 2.8, 3.4], "rev-vdW-DF2": [2.7, 3.3, 3.3], "optB88-vdW": [2.1, 3.0, 3.3], "spread": [0.9, 0.5, 0.1]}, "notes_on_the_results": {"doubts": ["This is of H₂O's binding. The face has rearranged under the bound molecule, in that 2 of its Ru–O bonds parted. The binding includes that, and no barrier to it was searched for.", "The layer is crowded, in that its weakest molecule gains 0.6 eV less than a lone one in r²SCAN+rVV10. Any one molecule's loss can relieve that, so a fast loss may only thin the layer."]}}}, "HfO₂": {"form": "a layer of C₂H₅O from EtOH, held by O–Hf bonds, in place of some of the face's OH (EtOH + OH* → C₂H₅O* + H₂O)", "molecules_in_the_cell": 7, "molecules_per_nm2": 5.9, "height_Å": 2.4, "bonds_to_the_face": {"O–Hf": {"for_each_molecule": 1.7, "mean_Å": 2.14}}, "share_of_the_face_hidden_from_above": 0.85, "widest_opening_from_above_Å": 3.0, "widest_opening_with_one_missing_Å": 3.3, "face's_protons_left_in_the_cell": {"O–H": 1}, "energy_of_adding_the_first_eV": {"r²SCAN+rVV10": -0.16, "rev-vdW-DF2": -0.15, "optB88-vdW": -0.19, "HSE06-D3(BJ)": -0.18, "ωB97M-V": -0.16, "spread": "0.04 eV (25%)"}, "loss_by_heat": {"equation": "C₂H₅O* + H* → EtOH", "reaction_energy_with_the_by_product_in_the_gas_eV": {"r²SCAN+rVV10": 1.13, "rev-vdW-DF2": 0.88, "optB88-vdW": 1.02, "HSE06-D3(BJ)": 1.08, "ωB97M-V": 1.12, "spread": "0.25 eV (22%)"}, "vibrations": "calculated", "log10_rate_per_molecule_per_second": {"r²SCAN+rVV10": [5.6, 8.0, 9.4], "rev-vdW-DF2": [8.4, 9.7, 10.4], "optB88-vdW": [6.9, 8.9, 10.0], "HSE06-D3(BJ)": [6.2, 8.4, 9.5], "ωB97M-V": [5.7, 7.9, 9.1], "spread": [2.8, 1.8, 1.3]}, "notes_on_the_results": {"doubts": ["The step C₂H₅O* + H* → EtOH uses up a cell's 1 remaining acidic H, so by itself it can take at most 1 of its 7 molecules, and only thins the layer."]}}, "loss_by_H₂O": {"equation": "C₂H₅O* + H₂O → EtOH + OH*", "reaction_energy_with_the_by_product_in_the_gas_eV": {"r²SCAN+rVV10": 0.16, "rev-vdW-DF2": 0.16, "optB88-vdW": 0.26, "HSE06-D3(BJ)": 0.21, "ωB97M-V": 0.21, "spread": "0.10 eV (62%)"}, "vibrations": "calculated", "log10_rate_per_molecule_per_second": {"r²SCAN+rVV10": [3.8, 5.2, 5.0], "rev-vdW-DF2": [4.8, 4.5, 4.1], "optB88-vdW": [3.3, 4.5, 4.5], "HSE06-D3(BJ)": [4.3, 4.2, 3.9], "ωB97M-V": [3.2, 4.5]}}}}, "precursor_on_a_full_layer": {"Ru(0001)": {"note": "These take the layer as given, though r²SCAN+rVV10 doesn't show it to stay at 150 or 250 or 350 °C.", "cell": "1.57 nm², with 172 atoms in the slab and its layer, 2×2 k-points and a cutoff of 540 eV", "whole_molecule": {"held_by": "no bond or hydrogen bond, going by distances", "shortest_distances_Å": {"its H to an inhibitor's H": 2.08}, "height_of_its_Hf_above_the_undisturbed_layer's_highest_heavy_atom_Å": 3.8, "bader_charge_of_the_bound_molecule_e": 0.01, "binding_energy_eV": {"r²SCAN+rVV10": -0.71, "rev-vdW-DF2": -0.6, "optB88-vdW": -0.94, "spread": "0.34 eV (48%)"}, "vibrations": "estimated", "desorption": {"log10_rate_constant_per_second": {"r²SCAN+rVV10": ["at once", "at once", "at once"], "rev-vdW-DF2": ["at once", "at once", "at once"], "optB88-vdW": [10.6, 12.5, "at once"]}}}, "fastest_reaction_by_r²SCAN+rVV10_at_250_C": {"equation": "Hf(NEtMe)₄ → C₁₂H₃₁HfN₄* + H*, by C–H scission", "doubts": ["Some of these results are doubtful; see the notes after them."], "sort": "scission of one of its C–H bonds", "lengths_at_its_top_Å": {"C–H, parting": 1.87}, "vibrations": "estimated", "log10_prefactor_per_second_at_250_C": 12.9, "notes_on_the_results": {"doubts": ["By r²SCAN+rVV10 at 250 °C its H could return within a second, so its rate holds only if that H is carried off.", "Its saddle wasn't followed down to the reactants and the products.", "Its product has a HfC₁₂H₃₁N₄ with no bond to the face or the layer. Whether that would stay wasn't calculated.", "The search moved inhibitors by up to 1.6 Å across the face, and the energies include that. No barrier to those moves was calculated, so the layer may block more than this shows."]}}, "other_reactions": [{"equation": "Hf(NEtMe)₄ → Hf(NEtMe)₃* + NEtMe*", "doubts": ["Some of these results are doubtful; see the notes after them."], "notes_on_the_results": {"doubts": ["Its saddle wasn't followed down to the reactants and the products.", "Its product is a neutral HfC₁₁H₂₉N₃O with no bond to the face or the layer, which could desorb. That wasn't calculated, so its rate isn't that of anything's staying, and leaves out any escape before that product falls back.", "The search moved inhibitors by up to 3.0 Å across the face, and the energies include that. No barrier to those moves was calculated, so the layer may block more than this shows.", "Other bonds changed too, or an inhibitor was pushed up, and the energies include that."]}}, {"equation": "[C₂H₅O]* + Hf(NEtMe)₄ → NEtMe* + [C₂H₅O]Hf(NEtMe)₃, where the inhibitor's group is in square brackets", "doubts": ["Some of these results are doubtful; see the notes after them."], "notes_on_the_results": {"doubts": ["Its saddle wasn't followed down to the reactants and the products."]}}]}, "HfO₂": {"note": "These take the layer as given, though r²SCAN+rVV10 doesn't show it to stay at 150 or 250 or 350 °C.", "cell": "1.19 nm², with 147 atoms in the slab and its layer, 1×1 k-points and a cutoff of 540 eV", "doubts": ["Some of these results are doubtful; see the notes after them."], "not_searched": ["The clean face's reaction Hf(NEtMe)₄ → Hf(NEtMe)₃* + NEtMe* wasn't searched here.", "The products of a reaction in which the face's O–H bond parts didn't keep their bonds as DFT relaxed them."], "whole_molecule": {"held_by": "no bond or hydrogen bond, going by distances", "shortest_distances_Å": {"its H to an inhibitor's H": 2.14}, "height_of_its_Hf_above_the_undisturbed_layer's_highest_heavy_atom_Å": 1.6, "bader_charge_of_the_bound_molecule_e": 0.01, "binding_energy_eV": {"r²SCAN+rVV10": -0.94, "rev-vdW-DF2": -0.84, "optB88-vdW": -1.29, "HSE06-D3(BJ)": -1.02, "ωB97M-V": -1.08, "spread": "0.45 eV (48%)"}, "vibrations": "estimated", "desorption": {"log10_prefactor_per_second_at_250_C": 20.4, "log10_rate_constant_per_second": {"r²SCAN+rVV10": [10.6, 12.5, "at once"], "rev-vdW-DF2": [11.8, "at once", "at once"], "optB88-vdW": [6.3, 9.1, 10.9], "HSE06-D3(BJ)": [9.6, 11.7, 13.1], "ωB97M-V": [8.9, 11.1, 12.6], "spread": [5.5, null, null]}}}, "notes_on_the_results": {"doubts": ["The bound precursor comes within 2.9 Å of its periodic image, so its energy includes that contact."]}}}, "precursor_on_a_layer_with_one_molecule_missing": {"Ru(0001)": {"note": "These take the layer as given, though r²SCAN+rVV10 doesn't show it to stay at 150 or 250 or 350 °C.", "cell": "1.57 nm², with 164 atoms in the slab and its layer, 2×2 k-points and a cutoff of 540 eV", "whole_molecule": {"held_by": "no bond or hydrogen bond, going by distances", "shortest_distances_Å": {"its H to an inhibitor's H": 2.21}, "height_of_its_Hf_above_the_undisturbed_layer's_highest_heavy_atom_Å": 3.6, "bader_charge_of_the_bound_molecule_e": 0.01, "binding_energy_eV": {"r²SCAN+rVV10": -0.79, "rev-vdW-DF2": -0.65, "optB88-vdW": -0.98, "spread": "0.33 eV (42%)"}, "vibrations": "estimated", "desorption": {"log10_rate_constant_per_second": {"r²SCAN+rVV10": [12.3, "at once", "at once"], "rev-vdW-DF2": ["at once", "at once", "at once"], "optB88-vdW": [10.1, 12.1, "at once"]}}}, "fastest_reaction_by_r²SCAN+rVV10_at_250_C": {"equation": "Hf(NEtMe)₄ → C₁₂H₃₁HfN₄* + H*, by C–H scission", "doubts": ["Some of these results are doubtful; see the notes after them."], "sort": "scission of one of its C–H bonds", "lengths_at_its_top_Å": {"C–H, parting": 1.59}, "vibrations": "estimated", "log10_prefactor_per_second_at_250_C": 12.8, "notes_on_the_results": {"doubts": ["By r²SCAN+rVV10 at 250 °C its H could return within a second, so its rate holds only if that H is carried off."]}}, "other_reactions": [{"equation": "[C₂H₅O]* + Hf(NEtMe)₄ → NEtMe* + [C₂H₅O]Hf(NEtMe)₃, where the inhibitor's group is in square brackets", "doubts": ["Some of these results are doubtful; see the notes after them."], "r²SCAN+rVV10": {"reaction_energy_with_the_by_product_in_the_gas_eV": -0.53}, "notes_on_the_results": {"doubts": ["Its saddle wasn't followed down to the reactants and the products.", "The surface without what leaves was built afresh from the undisturbed layer, which gave a lower form than the search's own. No path to that form was searched."]}}]}, "HfO₂": {"note": "These take the layer as given, though r²SCAN+rVV10 doesn't show it to stay at 150 or 250 or 350 °C.", "cell": "1.19 nm², with 141 atoms in the slab and its layer, 1×1 k-points and a cutoff of 540 eV", "doubts": ["Some of these results are doubtful; see the notes after them."], "not_searched": ["The clean face's reaction Hf(NEtMe)₄ → Hf(NEtMe)₃* + NEtMe* wasn't searched here."], "whole_molecule": {"held_by": "no bond or hydrogen bond, going by distances", "shortest_distances_Å": {"its H to an inhibitor's H": 2.18}, "height_of_its_Hf_above_the_undisturbed_layer's_highest_heavy_atom_Å": 1.1, "bader_charge_of_the_bound_molecule_e": 0.01, "binding_energy_eV": {"r²SCAN+rVV10": -0.98, "rev-vdW-DF2": -0.85, "optB88-vdW": -1.32, "HSE06-D3(BJ)": -1.08, "ωB97M-V": -1.14, "spread": "0.47 eV (48%)"}, "vibrations": "estimated", "desorption": {"log10_prefactor_per_second_at_250_C": 20.4, "log10_rate_constant_per_second": {"r²SCAN+rVV10": [10.1, 12.1, "at once"], "rev-vdW-DF2": [11.6, "at once", "at once"], "optB88-vdW": [6.0, 8.8, 10.7], "HSE06-D3(BJ)": [9.0, 11.2, 12.6], "ωB97M-V": [8.2, 10.6, 12.2], "spread": [5.6, null, null]}}}, "fastest_reaction_by_r²SCAN+rVV10_at_250_C": {"equation": "Hf(NEtMe)₄ → HfC₁₂H₃₂N₄(H)*, with what it took from the face in brackets", "doubts": ["Some of these results are doubtful; see the notes after them."], "sort": "a reaction in which the face's O–H bond parts", "lengths_at_its_top_Å": {"O–H, parting": 1.2, "N–H, forming": 1.3}, "vibrations": "calculated and estimated", "log10_prefactor_per_second_at_250_C": 12.0, "notes_on_the_results": {"doubts": ["By r²SCAN+rVV10 at 250 °C its product mostly falls back, so its rate rests on the assumed further step, and would be higher if that is quicker.", "Its saddle wasn't followed down to the reactants and the products.", "Its product has a HfC₁₂H₃₃N₄ with no bond to the face or the layer. Whether that would stay wasn't calculated.", "Other bonds changed too, or an inhibitor was pushed up, and the energies include that."]}}, "other_reactions": [{"equation": "O–H* + Hf(NEtMe)₄ → O–Hf(NEtMe)₃* + HNEtMe", "doubts": ["Some of these results are doubtful; see the notes after them."], "r²SCAN+rVV10": {"reaction_energy_with_the_by_product_in_the_gas_eV": 0.26}, "notes_on_the_results": {"doubts": ["Other bonds changed too, or an inhibitor was pushed up, and the energies include that."]}}], "notes_on_the_results": {"doubts": ["The bound precursor comes within 2.8 Å of its periodic image, so its energy includes that contact."]}}}, "comparison": {"about": "These are calculated steps on ideal slabs, and no forecast of whether or where a film grows, even where the methods agree. A rule that we built on such steps called 22 of 50 published cases of selective deposition rightly (44%), where always saying “no selectivity” gets 25. What follows comes from the same states as the rates above. The precursor's uptake is how often an empty site gains it for at least a second. Where the bound molecule stays that long, every collision is assumed to count, less any that a calculated saddle before that state turns back. Otherwise it's the collisions times the chance of its likeliest reaction that leaves its central atom there. It has a range where a product can fall back or carry that atom off, or where the whole molecule, if it ignored its neighbours, would fill most sites but leaves within a second, as the further step that uses that state up takes a second or no time. Where r²SCAN+rVV10 has a by-product leave within that second, its calculated exit is the further step, and gives no range. By our own criterion the inhibitor stays where a lone molecule takes the layer's form within 100 s at 100 Pa, and then can't return to the gas within a second. A form that loses an H to a metal, or an acidic one to a bare metallic nitride's N or a metal's adsorbed O (whose hop to the metal is assumed), stays instead unless it's over 0.2 eV uphill in free energy, with that H adsorbed or gone as H₂ at 0.1 Pa, and always where we lack the H's energy. The layer is then taken to be complete, unless heat removes one of its molecules, or takes one over the top of a scission on a metal (other than a β hydrogen's), within a second, which may only thin it, and the precursor then has no rate. Nor has it where a form that wouldn't last crosses such a top, or loses one of two fragments other than H, sooner than it returns to the gas. Otherwise, where no form stays the surface is taken to be clean, though a few molecules may still break there, and where only another form does, whose layer wasn't calculated, the precursor has no rate. A layer is full by our own cut-off on what a further molecule gains, and a missing molecule's site is as it was before the inhibitor came. Further bonds, cross-links and reactions of a molecule's leftover ligands are left out, and only a few sorts of loss were searched. A form that has given off a by-product is assumed not to return, though on a hydroxylated oxide it might, by taking a neighbouring OH's proton.", "the_inhibitor's_fate": {"Ru(0001)": {"r²SCAN+rVV10": ["thins or decomposes", "thins or decomposes", "thins or decomposes"], "rev-vdW-DF2": ["thins or decomposes", "thins or decomposes", "thins or decomposes"], "optB88-vdW": ["thins or decomposes", "thins or decomposes", "thins or decomposes"]}, "HfO₂": {"r²SCAN+rVV10": ["is thinned by heat", "is thinned by heat", "is thinned by heat"], "rev-vdW-DF2": ["is thinned by heat", "is thinned by heat", "is thinned by heat"], "optB88-vdW": ["is thinned by heat", "is thinned by heat", "is thinned by heat"], "HSE06-D3(BJ)": ["is thinned by heat", "is thinned by heat", "is thinned by heat"], "ωB97M-V": ["is thinned by heat", "is thinned by heat", "is thinned by heat"]}}, "log10_of_the_precursor's_uptake_on_Ru(0001)_over_that_on_HfO₂": {"without the inhibitor": {"r²SCAN+rVV10": [0.0, 0.0, 0.0], "rev-vdW-DF2": [0.0, 0.0, 0.0], "optB88-vdW": [0.0, 0.0, 0.0], "spread": [0.0, 0.0, 0.0]}}, "at_250_C": {"the inhibitor": "By r²SCAN+rVV10, on Ru(0001) the inhibitor thins or decomposes, and on HfO₂ it is thinned by heat. On Ru(0001) the layer's form lasts only if the H that it loses is carried off. On Ru(0001) heat removes a better-held molecule of the layer in about 10^-6 s (C₂H₅O* → C₂H₄O + H*, +1.3 eV). What that leaves can differ from the calculated gap. On Ru(0001) H₂O removes a better-held molecule of the layer in about 10^-3 s (C₂H₅O* + H₂O → EtOH + OH*, +0.4 eV), which may only thin it, as it's crowded. What that leaves can differ from the calculated gap. On HfO₂ heat removes a better-held molecule of the layer in about 10^-8 s (C₂H₅O* + H* → EtOH, +1.1 eV), but that uses up the acidic H, and so only thins it. What that leaves can differ from the calculated gap. On HfO₂ H₂O removes a better-held molecule of the layer in about 10^-5 s (C₂H₅O* + H₂O → EtOH + OH*, +0.2 eV). What that leaves can differ from the calculated gap.", "without the inhibitor": "By r²SCAN+rVV10, on Ru(0001) the precursor binds by 3.9 eV and stays, and is assumed to be taken up at every collision, which is an upper limit, as any barrier on its way in is left out. On HfO₂ the precursor is taken up by reacting (O–H* + Hf(NEtMe)₄ → O–Hf(NEtMe)₃* + HNEtMe), at about 10^4 s⁻¹. Its calculated uptake is within tenfold on the two by all 3 methods. It's over 1 s⁻¹ on both by all 3 methods."}}, "run_times": {"about": "Measured hours of all the calculations that this pair draws on, most of which other records share. A card is a GPU.", "programs": ["dft", "dft", "PET-MAD-S 1.6.0", "dft-python", "simple-dftd3 1.7"], "r²SCAN+rVV10": {"core_hours": 2647.34}, "rev-vdW-DF2": {"core_hours": 364.83}, "optB88-vdW": {"core_hours": 376.12}, "HSE06-D3(BJ)": {"core_hours": 105.0, "card_hours": 0.24}, "ωB97M-V": {"core_hours": 321.23, "card_hours": 0.48}, "searches, and other runs": {"core_hours": 1085.99, "card_hours": 0.41}}}